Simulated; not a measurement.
{"material": "amorphous Ta₈₂Ba₁₂Ti₆ oxide", "family": "amorphous high-κ oxides", "design": {"base": "Ta", "second": "Ba", "second_percent": 12, "third": "Ti", "third_percent": 6, "fourth": null, "fourth_percent": 0, "nitrogen": 0}, "nominal_atomic_percent": {"Ba": 3.65, "O": 69.6, "Ta": 24.92, "Ti": 1.82}, "method": "One cell of this glass, which learned potentials quenched from the melt and DFT then relaxed. One cell's values scatter about the glass's. Springs kept the hot anions from pairing. So fast a quench leaves more disorder than a real glass has, and the composition may really crystallise or unmix. VASP then calculated the cells in r²SCAN+rVV10 at one k-point, without spin. A cell counts as relaxed if no force is over 0.15 eV/Å. A learned potential proposes how the ions follow a strain or a field, and directions in which it slides are pinned. That can leave one cell's modulus a fifth too high. The moduli are Voigt's averages, an upper bound. Neighbours are counted within 1.32 times the cation's usual distance to its three nearest anions, and their means are over the cations. The mean bond length averages each kind of bond's median. The formation energy is from the elements' crystals and molecules, whose runs had their own cutoff and k-meshes, with no correction. The electrons' responses are plain r²SCAN's. The spectrum is of independent electrons on a finer mesh, with the empty bands raised by HSE06's shift. Tauc's line is fitted where α is 30,000 to 200,000 per cm, and no gap is given where it ends well below the cells' lowest transitions. The index is at 633 nm, from ε∞ in a finite field, with that spectrum's dispersion.", "check_against_measurements": {"summary": "Against measurements on dense films and bulk glasses of oxides and oxynitrides, this method's mean error, and its root-mean-square error in a change, were: density 1% low and 5% (45 cases); Young's modulus 18% low and 21% (29 cases); index 1% high and 3% (34 cases); dielectric constant κ 3% low and 37% (76 cases); Tauc gap 13% low and 23% (31 cases, and 1 with no value). Over amorphous materials of all sorts, they were 1% high and 2% for 50 bond lengths, and 1% high and 13% for 53 coordination numbers. No formation energy or thermal conductivity was compared.", "properties": {"density": {"bar": "met", "least_change_taken_as_resolved": "12%"}, "Young's modulus": {"bar": "missed, with an error in a change of 21% (23% among films), against a bar of 11% and 64% for predicting no change", "least_change_taken_as_resolved": "26%"}, "refractive index": {"bar": "missed, with an error in a change of 4.1% among films, against a bar of 3.5% and 19% for predicting no change", "least_change_taken_as_resolved": "7%"}, "dielectric constant κ": {"bar": "missed, with an error in a change of 37% (45% among films), against a bar of 15% and 90% for predicting no change", "least_change_taken_as_resolved": "57%"}, "Tauc gap": {"bar": "missed, with an error in a change of 23%, against a bar of 9% and 39% for predicting no change", "least_change_taken_as_resolved": "26%"}, "mean bond length": {"bar": "missed, with an error in a change of 2.7% among films, against a bar of 2% and 22% for predicting no change", "least_change_taken_as_resolved": "4%"}, "mean coordination number": {"bar": "missed, with an error in a change of 13% (15% among films), against a bar of 10% and 69% for predicting no change", "least_change_taken_as_resolved": "17%"}}}, "atoms_in_the_cell": {"Ba": 4, "O": 68, "Ta": 24, "Ti": 2}, "density_g_per_cm3": 6.997, "youngs_modulus_gpa": 77.735, "mean_coordination": 5.933, "mean_bond_length_angstrom": 2.109, "formation_energy_ev_per_atom": -3.089, "static_dielectric_constant": 17.024, "refractive_index": 2.028, "tauc_gap_ev": 4.725, "bulk_modulus_gpa": 58.246, "shear_modulus_gpa": 30.423, "electronic_dielectric_constant": 3.958, "hse06_gap_between_levels_at_gamma_ev": 4.741, "failures": [], "structure_from_the_learned_potential": {"cubic_cell_side_angstrom": 11.348, "positions_angstrom": {"Ba": [[5.519, 6.387, 1.136], [7.772, 7.88, 4.468], [4.042, 1.538, 1.935], [5.124, 5.879, 7.779]], "O": [[0.834, 6.934, 6.878], [10.972, 1.475, 10.571], [8.92, 2.725, 1.946], [5.256, 3.939, 2.815], [6.154, 0.956, 8.984], [4.366, 5.044, 10.706], [3.577, 10.588, 5.988], [7.596, 7.747, 1.742], [1.594, 9.035, 2.725], [11.004, 4.289, 3.695], [0.252, 10.896, 4.489], [10.846, 0.115, 2.0], [6.1, 3.638, 8.383], [5.535, 7.997, 10.332], [0.32, 10.637, 7.353], [4.678, 1.487, 10.829], [6.48, 2.204, 1.114], [3.325, 8.183, 7.395], [3.047, 7.792, 1.055], [8.574, 3.505, 7.051], [7.987, 10.934, 3.243], [8.138, 2.074, 9.932], [9.422, 8.251, 7.769], [7.902, 9.747, 9.351], [1.195, 6.817, 4.352], [3.041, 5.169, 6.076], [9.64, 5.442, 8.546], [9.768, 9.043, 2.716], [6.85, 1.797, 3.939], [6.241, 10.699, 11.224], [6.005, 8.869, 7.769], [9.413, 4.051, 10.622], [4.041, 1.496, 7.26], [7.097, 1.375, 6.57], [10.139, 2.139, 5.246], [3.781, 6.216, 3.348], [8.417, 4.085, 4.069], [0.115, 8.23, 0.608], [11.301, 4.533, 6.384], [0.792, 4.888, 10.357], [2.86, 0.109, 3.765], [10.847, 10.164, 9.795], [2.07, 8.793, 9.899], [1.422, 5.646, 1.881], [1.403, 1.475, 5.92], [4.032, 2.481, 4.699], [2.65, 5.976, 9.008], [2.131, 4.1, 3.952], [5.639, 4.867, 5.4], [9.154, 11.082, 5.76], [11.322, 7.256, 9.225], [5.154, 7.865, 5.229], [10.188, 5.882, 0.894], [10.968, 3.514, 1.207], [2.068, 0.572, 9.222], [1.953, 10.82, 0.937], [3.07, 2.953, 9.309], [1.369, 1.765, 2.599], [7.678, 4.864, 1.823], [9.123, 9.45, 0.33], [9.117, 7.235, 10.603], [9.307, 6.083, 5.85], [2.478, 3.491, 0.824], [6.261, 10.323, 5.395], [10.647, 1.49, 7.819], [9.493, 6.496, 3.064], [8.505, 0.671, 0.502], [4.291, 10.511, 9.19]], "Ta": [[1.388, 5.224, 5.314], [4.781, 9.183, 6.372], [1.743, 9.012, 0.412], [2.247, 7.02, 2.742], [9.587, 4.703, 2.384], [7.341, 2.414, 8.149], [5.926, 9.575, 9.627], [7.473, 0.32, 5.041], [7.007, 3.191, 2.627], [9.548, 2.328, 0.07], [1.183, 3.566, 2.275], [10.942, 0.477, 6.037], [10.455, 5.621, 10.311], [3.968, 1.07, 9.108], [1.91, 7.528, 8.457], [9.197, 10.702, 1.821], [1.271, 10.953, 2.9], [9.6, 3.881, 5.559], [9.379, 7.686, 1.413], [3.168, 1.085, 5.595], [0.237, 0.391, 9.005], [2.738, 4.343, 10.423], [10.298, 6.654, 7.313], [9.469, 8.881, 9.676]], "Ti": [[6.607, 1.068, 10.897], [4.33, 4.444, 4.454]]}}, "structure_relaxed_by_dft": {"cubic_cell_side_angstrom": 11.297, "positions_angstrom": {"Ba": [[5.517, 6.464, 1.145], [7.976, 8.052, 4.542], [4.094, 1.431, 1.926], [5.14, 5.796, 7.679]], "O": [[0.844, 6.875, 6.783], [10.927, 1.495, 10.499], [8.856, 2.752, 1.983], [5.164, 3.951, 2.774], [6.137, 0.825, 8.988], [4.394, 5.034, 10.682], [3.414, 10.385, 5.919], [7.602, 7.782, 1.791], [1.577, 9.005, 2.636], [10.963, 4.307, 3.801], [0.204, 10.834, 4.402], [10.772, 0.242, 1.931], [5.937, 3.475, 8.345], [5.594, 8.034, 10.252], [0.27, 10.541, 7.304], [4.691, 1.628, 10.76], [6.465, 2.248, 1.153], [3.417, 8.046, 7.319], [3.034, 7.756, 0.969], [8.464, 3.491, 7.06], [7.915, 10.886, 3.193], [8.07, 2.123, 9.932], [9.37, 8.177, 7.8], [7.869, 9.87, 9.332], [1.131, 6.782, 4.266], [2.998, 5.138, 5.978], [9.593, 5.367, 8.558], [9.837, 9.064, 2.689], [6.809, 1.843, 3.957], [6.165, 10.716, 0.011], [5.957, 9.177, 7.729], [9.364, 4.047, 10.65], [4.075, 1.322, 7.175], [7.13, 1.25, 6.605], [9.979, 2.063, 5.22], [3.757, 6.287, 3.339], [8.373, 4.09, 4.092], [0.111, 8.152, 0.553], [11.231, 4.493, 6.43], [0.821, 4.823, 10.375], [2.846, 0.031, 3.712], [10.831, 10.109, 9.774], [2.056, 8.734, 9.765], [1.448, 5.585, 1.822], [1.359, 1.404, 5.892], [3.965, 2.394, 4.653], [2.671, 5.905, 8.948], [2.131, 4.072, 3.899], [5.605, 4.656, 5.4], [9.066, 10.87, 5.669], [0.056, 7.101, 9.157], [5.412, 7.721, 5.322], [10.16, 5.844, 0.932], [10.924, 3.479, 1.286], [2.036, 0.658, 9.1], [1.931, 10.785, 0.866], [3.085, 2.988, 9.151], [1.421, 1.726, 2.569], [7.651, 4.924, 1.885], [9.077, 9.43, 0.328], [9.104, 7.219, 10.571], [9.238, 6.026, 5.871], [2.531, 3.402, 0.781], [6.073, 10.362, 5.214], [10.487, 1.431, 7.749], [9.515, 6.511, 3.087], [8.459, 0.689, 0.489], [4.15, 10.52, 9.388]], "Ta": [[1.308, 5.202, 5.253], [4.793, 9.121, 6.285], [1.731, 8.974, 0.329], [2.22, 7.02, 2.68], [9.578, 4.69, 2.442], [7.286, 2.351, 8.147], [5.868, 9.688, 9.638], [7.4, 0.331, 4.991], [6.952, 3.269, 2.662], [9.525, 2.333, 0.121], [1.273, 3.542, 2.216], [10.818, 0.397, 5.978], [10.445, 5.609, 10.3], [3.955, 1.125, 9.057], [1.944, 7.455, 8.351], [9.155, 10.683, 1.807], [1.234, 10.937, 2.815], [9.54, 3.845, 5.587], [9.381, 7.662, 1.423], [3.108, 0.961, 5.537], [0.213, 0.407, 8.943], [2.776, 4.327, 10.346], [10.267, 6.581, 7.326], [9.373, 8.913, 9.663]], "Ti": [[6.579, 1.124, 10.902], [4.262, 4.332, 4.452]]}}, "run_times": ["melt and quench on the learned potential PET-MAD-S 1.6 (with VASP's single points, to correct its pressure), 6 runs (96 to 103 atoms): 9,312 to 13,290 s each on 4 vCPUs (AMD EPYC).", "r²SCAN+rVV10 relaxation in VASP, 6 runs (96 to 103 atoms): 699 to 1,979 s each on 16 vCPUs (AMD EPYC, Intel Xeon).", "r²SCAN response to a field in VASP, 4 runs (98 to 103 atoms): 1,443 to 3,608 s each on 16 vCPUs (AMD EPYC, Intel Xeon).", "r²SCAN+rVV10 force constants in VASP, 4 runs (98 to 103 atoms): 608 to 1,206 s each on 16 vCPUs (AMD EPYC, Intel Xeon).", "r²SCAN+rVV10 elastic constants in VASP, 5 runs (96 to 103 atoms): 1,390 to 2,085 s each on 16 vCPUs (AMD EPYC).", "HSE06 levels in VASP, 4 runs (98 to 103 atoms): 268 to 348 s each on 16 vCPUs (AMD EPYC, Intel Xeon).", "r²SCAN optical spectrum in VASP, 4 runs (98 to 103 atoms): 741 to 1,877 s each on 16 vCPUs (AMD EPYC).", "r²SCAN+rVV10 elastic constants in VASP, with no result: 984 s on 16 vCPUs (Intel Xeon)."]}